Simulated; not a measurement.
{"formula": "Co2N", "space_group": "Pnnm", "property": "dilute substitutional solute", "of": {"solute": "Cu"}, "method": {"name": "r²SCAN supercell, relaxed in a fixed cell and corrected for its strain", "program": "dft", "known_error": "In pure non-magnetic metals, plain r²SCAN missed 22 measured heats of solution by 0.13 eV on average and up to 0.5, 32 changes of volume by 0.6 Å³ and up to 3.8, with transition metals' the worst, and 18 bindings with a vacancy by 0.07 eV and up to 0.2, and all three heats at saturation were 0.3 to 0.7 eV too high; no compound was checked; no magnet was checked in this functional."}, "notes": ["One atom of Cu took the place of one of Co or N in an antiferromagnetic supercell of 96 atoms that repeats every 10.3 Å, and the atoms were relaxed in the fixed cell. Each of two unlike sites was calculated.", "The remaining notes are on the crystal's structure and ground state.", "r²SCAN can give a metal moments that are too large, or that the real one lacks, and can choose the wrong order.", "r²SCAN puts the magnetic metals Cr, Fe and Co too low in energy beside many of their compounds, so this crystal's energy above the hull may be too high."], "caution": "Some of these results are doubtful; see the notes after them.", "structure": {"cell": {"a": 4.297, "b": 4.575, "c": 2.796}, "sites": [["Co", "4g", 0.2603, 0.3274, 0], ["N", "2a", 0, 0, 0]], "relaxed_in": "r²SCAN", "starting_structure": "a measured one from the Crystallography Open Database"}, "values": {"replaces": "Co", "heat_of_solution_from_its_element_eV": 0.52, "chemical_potential_of_the_replaced_atom_for_that_heat_from_its_element_eV": 0.0, "heat_of_solution_at_saturation_eV": 0.52, "change_of_volume_Å3_per_solute_atom": 1.6}, "ground_state": {"method": "r²SCAN", "program": "dft", "energy_above_hull_meV_per_atom": 197, "magnetic_order": "antiferromagnetic"}, "notes_on_the_results": {"notes": ["Its heat of solution on Co is 0.52 eV, counted from fcc Cu (space group Fm-3m). By these energies the host lies above a mixture of other phases, and so can't grow in equilibrium. The conditions that those would set stand in for its growth, with a chemical potential, counted from the element at 0 K, of 0.00 eV for Co. Those conditions are richer in its gas than 1 bar at 1000 K, so that limit isn't kept here. The heat would be 3.16 eV on N. None of the compounds of Cu that were calculated would form first in that growth, so the heat at saturation is the same. The higher the heat at saturation, the less dissolves. The host lies 192 meV per atom above its competing phases of other formulas, and is taken as level with them for the chemical potentials, which is a convention: setting them by the host and some of those phases could move a heat by many times that much.", "With the Cu on Co, relaxing moves the nearest atoms: 3 N by 0.11 Å outwards on average. The Cu ends 0.13 Å off the site, and as nearest neighbours has 3 N at 1.97 to 2.08 Å. By the cell's stress and the host's bulk modulus, each atom of Cu would swell the crystal by 1.6 Å³, or 18% of a mean atom's volume. The Cu itself has next to no moment. The cell has a net moment of 1.33 μB.", "On N the Cu would change the volume by +13.6 Å³, ends 0.52 Å off the site, and has 6 Co at 2.15 to 2.39 Å.", "No site between the atoms was calculated. Each cell was relaxed again after the Cu had been pushed 0.3 Å off its place, so that no symmetry could hold it. That lowered the cell's energy by 0.04 eV for the lone Cu on N, and the results above are for that form. A lower form may still have been missed. Zero-point motion and the entropy of vibrations are left out.", "The remaining notes are on the crystal's structure and ground state.", "In its magnetic order, a distortion shifts atoms by up to 0.01 Å, which is averaged out in the structure that is given."]}, "run_times": {"this_property": ["Choice of a supercell: 3 s on 16 vCPUs (AMD EPYC).", "r²SCAN single point, 9 runs (spin-polarised): from 24 s (12 atoms, 1,536 k-points) to 5.6 min (96 atoms, 3×3×3 k-mesh) on 16 vCPUs (AMD EPYC), summing to 28 min.", "r²SCAN single point, 3 runs (96 atoms, 192 k-points, spin-polarised): 22 to 33 min each on 32 vCPUs (Intel Xeon), summing to 81 min.", "r²SCAN relaxation in a fixed cell, 7 runs (96 atoms, 3×3×3 k-mesh, spin-polarised): from 6.8 min (5 steps) to 12 min (8 steps) on 16 vCPUs (AMD EPYC), summing to 58 min.", "Together these used 66 vCPU-hours.", "Its runs, timed or not, include those on the perfect crystal, but not any shared ones behind its elements' energies and its competing phases."]}}